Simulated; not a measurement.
{"formula": "NiS2O6F2", "space_group": "P-3", "property": "quasiparticle band gap", "method": {"name": "G₀W₀ from r²SCAN, without phonons or spin–orbit coupling, but for the values that name the coupling", "program": "VASP 6.6.1", "known_error": "In our tests on 16 magnetic insulators of 3d metals, G₀W₀ from r²SCAN missed the measured gap, mostly an optical one, by 0.35 eV on average and by 1.1 at worst, and was usually too narrow."}, "notes": ["The d orbitals of Ni are filled as in the ground state, but neither r²SCAN nor G₀W₀ has a U.", "The least direct gap is taken within one spin.", "Excitations within a partly filled d shell can absorb light far below this gap.", "VASP gives the quasiparticle levels, in the ground state's magnetic order, and our own scripts extrapolate them in k-points and basis and interpolate them between k-points.", "The remaining notes are on the crystal's structure and ground state.", "r²SCAN+U+rVV10 can choose the wrong magnetic order, or give one to a crystal that really has none."], "caution": "Some of these results are doubtful; see the notes after them.", "values": {"band_gap_eV": 7.13, "gap_type": "indirect, but nearly direct", "valence_top_at": "M", "conduction_bottom_at": "L", "least_direct_gap_eV": 7.16, "least_direct_gap_at": "M", "numerical_error_eV": 0.29, "band_gap_with_spin_orbit_eV": 7.12, "band_gap_in_r²SCAN_eV": 3.44, "distance_between_the_two_spins'_valence_tops_eV": 0.37, "distance_between_the_two_spins'_conduction_bottoms_eV": 1.04, "quasiparticle_weight_at_valence_top": 0.74, "quasiparticle_weight_at_conduction_bottom": 0.71}, "structure": {"cell": {"a": 4.89, "c": 6.679}, "sites": [["Ni", "1a", 0, 0, 0], ["S", "2d", "1/3", "2/3", 0.2304], ["O", "6g", 0.0622, 0.3645, 0.1803], ["F", "2d", "1/3", "2/3", 0.4634]], "relaxed_in": "r²SCAN+U+rVV10 (U = 2.4 eV on Ni)", "starting_structure": "a calculated one from the Alexandria database"}, "ground_state": {"method": "r²SCAN+U+rVV10", "program": "our DFT code", "energy_above_hull_meV_per_atom": 0, "band_gap_eV": 4.58, "magnetic_order": "ferromagnetic", "kind_of_order_is_decided_in_this_method": false}, "notes_on_the_results": {"notes": ["Both edges belong to the minority spin.", "Other k-points, in another valley or along a flat band, lie so near an edge in energy that whether the gap is direct is too close to tell.", "The valence top of the minority spin lies 0.37 eV above the other spin's, and the conduction bottom of the minority spin lies 1.04 eV below the other spin's. The two bottoms lie 1.58 eV apart in r²SCAN+U+rVV10 and 2.33 eV apart in r²SCAN. In r²SCAN+U+rVV10 the valence top belongs to the other spin.", "By their charge within the atoms' spheres, the states at the top are 73% Ni d and 18% O p, and those at the bottom 81% Ni d. Those at the other spin's bottom are 17% O s and 11% S s. In these runs r²SCAN's own gap is 3.44 eV, and these two states lie 3.54 eV apart in it. The electrons' permittivity ε∞, in the RPA on r²SCAN's orbitals, is 2.3 on the finest mesh. The quasiparticles' weights Z are 0.74 at the top and 0.71 at the bottom.", "Convergence: meshes of 8 and 12 k-points, with the screening and the empty bands cut off at 100 eV, put the two edge states 7.42 eV apart. Extrapolating the mesh changes that by −0.05 eV, and extrapolating the basis by −0.24 eV. These steps are numerical, and only their sum is G₀W₀'s gap. The basis's effect was found on a coarse mesh, with cutoffs of up to 390 eV, and carried to these states by a fit on their orbitals. The gap's numerical error is about ±0.29 eV, mostly from the basis. The error of the conduction bottoms' distance is about ±0.15 eV.", "With spin–orbit coupling and the spins along c, the gap is 7.12 eV and the two spins' conduction bottoms lie 1.03 eV apart. The shifts are those of like states in self-consistent r²SCAN+U, at the edges' k-points and others near them in energy. That run has a U of 4 eV, starts from the collinear filling of the d orbitals, and tries no other.", "The remaining notes are on the crystal's structure and ground state.", "The magnetic order is undecided, since the lowest states are too close to rank with confidence."]}, "run_times": {"this_property": ["Our DFT code, r²SCAN+U+rVV10 single point with band energies (11 atoms, 288 k-points, bands at 2 k-points, spin-polarised): 6 s on 16 vCPUs (AMD EPYC)."]}}